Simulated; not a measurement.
{"formula": "HfCu2As2", "space_group": "P-3m1", "property": "band gap", "method": {"name": "HSE06, without phonons or spin–orbit coupling", "program": "dft", "known_error": "In our tests HSE06 closed several narrow gaps, of up to 0.3 eV, and an optical one of 0.75 eV. A zero can also be false where the real crystal has a lower symmetry."}, "values": {"band_gap_eV": 0.0}, "structure": {"cell": {"a": 3.924, "c": 6.348}, "sites": [["Hf", "1a", 0, 0, 0], ["Cu", "2d", "1/3", "2/3", 0.3679], ["As", "2d", "1/3", "2/3", 0.7567]], "relaxed_in": "r²SCAN", "starting_structure": "a calculated one from the Alexandria database"}, "ground_state": {"method": "r²SCAN", "program": "dft", "energy_above_hull_meV_per_atom": 10, "band_gap_eV": 0.0, "band_gap_with_spin_orbit_eV": 0.0, "magnetic_order": "none"}, "run_times": {"this_property": ["HSE06 single point with band energies (5 atoms, 240 k-points, bands at 2 k-points): 21 s on 16 vCPUs (AMD EPYC)."]}}